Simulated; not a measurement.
{"molecule": "AsPhCl2", "what": "The cross section and rate for the ionisation of dichloro(phenyl)arsine by electrons, with its polarisability, in the gas", "formula": "C6H5AsCl2", "ligands": {"Ph": "phenyl"}, "about": "Each species is calculated as one molecule in vacuum, in its lowest form found. Molecules are chosen to fill series, and some have never been made.", "series": ["The ions of MPhCl2, in the gas", "The ions of AsCl2X, in the gas", "The ions of AsPhX2, in the gas"], "method": {"structure": "The lowest form found of the neutral, a singlet, from starts that the learned potential OrbMol-v2 proposed. It was relaxed in ωB97X-D3(BJ), in PySCF.", "cross_section": "The binary-encounter-Bethe (BEB) model of Kim and Rudd (Phys. Rev. A 50, 3954), a formula with no fitted constant, on the binding and kinetic energies of Hartree–Fock orbitals from PySCF 2.15.1. Those are in def2-TZVP. The level with the largest share (92%) of the orbital that ωB97X-D3(BJ)'s ion lacks is moved to ωB97M-V's vertical ionisation energy, as is any that lies above that, and the others keep Hartree–Fock's energies, which are often too deep. The rates depend strongly on those levels, so they're rougher than the peak. It's the total over all the ions that a collision gives, but leaves out excitation followed by autoionisation. Orbitals of like energies are listed together. Atoms beyond Ne have that basis uncontracted, and SBKJC core potentials, after Huo and Kim (Chem. Phys. Lett. 319, 576). Ionisation from those cores is left out.", "on_G₀W₀'s_levels": "The same sum, on ωB97X-D3(BJ)'s orbitals in that basis, with their binding energies from PySCF's G₀W₀ (density-fitted, by analytic continuation), and with no level moved. Each estimates a band of the photoelectron spectrum, without spin–orbit coupling, though beyond about 20 eV a real band often breaks up into satellites. Levels that DFT puts deeper than 40 eV only keep DFT's energies, and are marked so. A level's make-up is Löwdin's, in the free atoms' orbitals.", "dipole_and_polarisability": "ωB97M-V without its VV10 term, in PySCF, with all electrons in x2c-TZVPPall and diffuse functions. The polarisability is the electronic part alone, from the dipole in small static fields."}, "checks_against_measurements": ["On 13 measured peak cross sections of main-group molecules (etchants, CO2 and halides of Si, Ga, Ge and Sn), BEB on Hartree–Fock's levels is off by a mean of 1.54 Å² (20.6%), and it misses the limits that were set beforehand (20% in values, 50% in their differences, and 85% of those with the right sign). Its mean signed error is -9.8%, and its largest is 3.71 Å². Its differences between related molecules are 38% off, and 10 of the 11 that are clearly not zero have the right sign. On those 13, BEB on G₀W₀'s levels is off by 22.7%, and misses the limits too. On 7 more (alcohols, oxides of nitrogen and C2H2), which are too few to judge, the two are off by 12.5% and 20.6%, or 16.1% and 19.5% with a rough value for SiMe4.", "The rates, and the cross sections away from the peak, aren't checked.", "On 240 measured photoelectron bands up to 20 eV, of 50 small closed-shell molecules with no metal (matched in order), G₀W₀ is off by a mean of 0.24 eV (1.6%) and at most 1.0 eV, which passes the limit of 3% that was set beforehand. On 58 measured first bands of closed shells, many with heavy atoms, G₀W₀ is off by a mean of 0.15 eV (1.3%) and at most 0.5 eV, which passes the limit of 3% that was set beforehand. Radicals' aren't checked.", "On 16 measured polarisabilities (of hydrides, halides, three metallocenes and OsO4), ωB97M-V is off by a mean of 0.31 Å³ (3.6%), which passes the limit of 6% that was set beforehand, as do its trends. It had no case like this one, so this counts as unchecked."], "vertical_ionisation_energy_eV": {"ωB97M-V": 9.49, "PBE0-D3(BJ)": 9.35, "r²SCAN-D4": 9.16, "B2GP-PLYP-D3(BJ)": 9.55, "CCSD(T)": 9.64}, "Hartree–Fock_orbitals_[binding_eV,kinetic_eV,electrons]": [[9.6, 28.4, 2, "moved to the ionisation energy"], [9.8, 28.1, 2], [10.4, 23.5, 2], [12.1, 24.7, 2], [12.4, 26.9, 2], [12.7, 23.4, 2], [13.6, 25.0, 2], [14.0, 30.2, 4], [14.1, 25.5, 2], [15.0, 21.1, 2], [15.7, 30.1, 2], [16.5, 32.0, 2], [17.5, 33.7, 2], [17.6, 38.3, 2], [19.3, 26.5, 2], [21.2, 25.3, 2], [23.0, 38.6, 2], [23.4, 32.2, 2], [28.1, 41.3, 4], [29.2, 14.8, 2], [30.5, 14.6, 2], [31.9, 37.7, 2], [306.4, 435.9, 12]], "BEB_cross_section_Å²": {"10 eV": 0.11, "12 eV": 0.98, "15 eV": 3.25, "20 eV": 8.0, "30 eV": 14.8, "50 eV": 20.4, "70 eV": 21.5, "100 eV": 20.7, "200 eV": 16.2, "500 eV": 9.35, "1000 eV": 5.64}, "its_peak": {"eV": 72, "Å²": 21.5}, "BEB_rate_coefficient_for_Maxwellian_electrons_m³_per_s": {"kT = 2 eV": {"value": 5.6e-16, "with_the_methods'_highest_and_lowest_ionisation_energies": [5.4e-16, 6e-16]}, "kT = 3 eV": {"value": 4.5e-15, "with_the_methods'_highest_and_lowest_ionisation_energies": [4.4e-15, 4.7e-15]}, "kT = 5 eV": {"value": 2.9e-14, "with_the_methods'_highest_and_lowest_ionisation_energies": [2.9e-14, 3e-14]}, "kT = 10 eV": {"value": 1.5e-13, "with_the_methods'_highest_and_lowest_ionisation_energies": [1.5e-13, 1.5e-13]}}, "on_G₀W₀'s_levels": {"G₀W₀_levels_[binding_eV,kinetic_eV,electrons,make-up]": [[9.7, 30.3, 4, "92% C 2p"], [9.9, 25.2, 2, "40% Cl 3p, 31% As 4p"], [11.3, 24.9, 2, "99% Cl 3p"], [11.5, 27.1, 2, "75% Cl 3p"], [11.7, 23.5, 2, "91% Cl 3p"], [12.5, 28.2, 2, "46% Cl 3p, 29% C 2p"], [12.7, 37.1, 2, "65% C 2p, 28% H 1s"], [13.0, 24.3, 2, "56% Cl 3p"], [13.1, 24.3, 2, "56% C 2p, 32% Cl 3p"], [13.9, 21.9, 2, "40% Cl 3p, 39% C 2p"], [14.3, 29.9, 2, "52% C 2p"], [15.0, 32.8, 2, "71% C 2p, 25% H 1s"], [15.7, 36.6, 4, "67% C 2p"], [17.4, 26.6, 2, "52% C 2p, 24% H 1s"], [18.9, 30.0, 2, "40% C 2p"], [20.1, 39.2, 2, "51% C 2p, 30% C 2s"], [20.4, 28.5, 2, "35% C 2p, 20% As 4s"], [24.0, 41.9, 4, "57% C 2s, 26% C 2p"], [24.7, 14.9, 2, "90% Cl 3s"], [25.9, 16.6, 2, "59% Cl 3s"], [26.9, 35.9, 2, "65% C 2s"], [280.3, 435.4, 12, "99% C 1s", "DFT's"]], "BEB_cross_section_Å²": {"10 eV": 0.11, "12 eV": 1.19, "15 eV": 4.23, "20 eV": 9.82, "30 eV": 17.6, "50 eV": 23.5, "70 eV": 24.4, "100 eV": 23.4, "200 eV": 18.0, "500 eV": 10.4, "1000 eV": 6.22}, "its_peak": {"eV": 68, "Å²": 24.4}, "BEB_rate_coefficient_for_Maxwellian_electrons_m³_per_s": {"kT = 2 eV": 6.9e-16, "kT = 3 eV": 5.6e-15, "kT = 5 eV": 3.6e-14, "kT = 10 eV": 1.8e-13}, "agreement": "Its first level, at 9.61 eV, is 1% above ωB97M-V's vertical ionisation energy. Its peak is 14% above that on Hartree–Fock's levels, and its rate at kT = 3 eV is 24% above theirs."}, "in_ωB97M-V": {"dipole_moment_D": 3.12, "mean_polarisability_Å³": 19.3}, "atoms_in_ωB97X-D3(BJ)_Å": "As 0.000 0.000 0.000; C 0.776 -0.308 -2.823; C 0.767 -0.975 -4.045; C 0.050 -2.169 -4.188; C -0.662 -2.696 -3.111; C -0.656 -2.028 -1.882; C 0.062 -0.836 -1.740; H 1.335 0.624 -2.703; H 1.323 -0.566 -4.893; H 0.047 -2.690 -5.150; H -1.223 -3.628 -3.224; H -1.214 -2.440 -1.035; Cl -0.519 2.007 -0.655; Cl 2.136 0.307 0.259", "run_times": ["ωB97X-D3(BJ) relaxations of a neutral species, with its vibrations, and its single points in four functionals and with spin–orbit coupling, and its ions at that structure, its Hartree–Fock orbitals and its dipole in small fields, in PySCF (14 atoms): 1,313 s on 8 vCPUs (AMD EPYC).", "ωB97X-D3(BJ) single points of a neutral and its cation, with the neutral's Hartree–Fock orbitals and G0W0 levels, in PySCF (14 atoms): 176 s on 8 vCPUs (AMD EPYC)."]}